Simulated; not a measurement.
{"formula": "CsBaPuCl6", "space_group": "P-31c", "property": "band gap", "method": {"name": "HSE06, without phonons or spin–orbit coupling", "program": "dft", "known_error": "We have no test on such magnets, and in our tests on four magnetic dioxides of actinides HSE06 missed the measured gap by 0.3 eV on average."}, "notes": ["The least direct gap is taken within one spin.", "Spin–orbit coupling, which is left out, splits a partly filled f shell, and may change this gap markedly.", "The remaining notes are on the crystal's structure and ground state.", "A partly filled 5f shell has several states in r²SCAN, and a calculation can end in one that is up to 0.1 eV per atom above the lowest, with another gap and another ranking of the magnetic orders.", "r²SCAN puts the filled 5f levels of plutonium too high and the empty ones too low, so the real gap may be much wider than r²SCAN's, as it was by 1.5 to 2 eV in our tests of three dioxides.", "r²SCAN+rVV10 can choose the wrong magnetic order, or give one to a crystal that really has none."], "caution": "The crystal's structure or ground state is in some doubt; see the notes after the results.", "structure": {"cell": {"a": 7.824, "c": 13.005}, "sites": [["Cs", "2b", 0, 0, 0], ["Ba", "2c", "1/3", "2/3", 0.25], ["Pu", "2d", "2/3", "1/3", 0.25], ["Cl", "12i", 0.0317, 0.3923, 0.6327]], "relaxed_in": "r²SCAN+rVV10", "starting_structure": "a calculated one from the Alexandria database"}, "values": {"band_gap_eV": 3.71, "gap_type": "indirect, but nearly direct", "valence_top_at": "Γ", "conduction_bottom_at": "M", "least_direct_gap_eV": 3.73, "least_direct_gap_at": "M", "band_gap_with_spin_orbit_eV": null}, "ground_state": {"method": "r²SCAN+rVV10", "program": "dft", "energy_above_hull_meV_per_atom": 92, "band_gap_eV": 1.14, "band_gap_with_spin_orbit_eV": 0.98, "magnetic_order": "ferromagnetic", "kind_of_order_is_decided_in_this_method": false}, "notes_on_the_results": {"notes": ["Both edges belong to the majority spin.", "HSE06 with spin–orbit coupling isn't set up here for magnets. The change that the coupling makes in r²SCAN+rVV10 would leave a gap of 3.55 eV, but what it does to this partly filled shell there needn't hold in HSE06.", "The remaining notes are on the crystal's structure and ground state.", "The ground state's moments on plutonium are the spins alone, without the orbital moments that spin–orbit coupling brings. The real moments on plutonium, and their order, may be quite different, or they may vanish.", "The magnetic order is undecided, since the lowest states are too close to rank with confidence. The spins lie 7.8 Å or more apart and hardly couple, so they would be paramagnetic at all but the lowest temperatures.", "A distortion to a lower symmetry strains the crystal by up to 0.5% and shifts atoms by up to 0.04 Å, which is averaged out in the structure that is given."]}, "run_times": {"this_property": ["HSE06 single point with band energies, 2 runs (18 atoms, 12 k-points, bands at 4 k-points, spin-polarised): 6.7 to 7.7 min each on 32 vCPUs (Intel Xeon).", "PBEsol+U single point, 2 runs (18 atoms, 4 k-points, spin-polarised): 27 to 51 s each on 4 vCPUs (Intel Xeon).", "PBEsol+U search for the lowest filling of the orbitals (18 atoms, 4 k-points, spin-polarised, light settings): 2.4 min on 4 vCPUs (Intel Xeon).", "Together these used 7.9 vCPU-hours."]}}